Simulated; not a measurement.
{"formula": "MnPd6Sn", "space_group": "P4/mmm", "property": "magnetocrystalline anisotropy and orbital moments", "method": {"name": "r²SCAN with spin–orbit coupling, in the projected form, by second variation, summed by tetrahedra", "program": "dft", "known_error": "On 20 ferromagnetic metals in our tests, given their measured structures and orders, it had the measured easy direction for 16 and the anisotropy constant within a factor of two for 10, but another order can reverse its sign. r²SCAN has no unique form for spins that can tilt. On 60 random magnets with small cells, in the DFT code but with smearing, older PAW data and coarser k-meshes, the spin–orbit part in its multicollinear form, which we trust less, differed from the projected form's by a median of 21%, and had the other sign for 6. In the projected form, second variation came within 10% of self-consistent runs for 56 of the 58 of those that had both."}, "notes": ["The anisotropy is for 0 K, and includes the dipolar energy. We haven't tested the orbital moments against measurements.", "An element's sites are numbered as they come in the structure.", "The remaining notes are on the crystal's structure and ground state.", "r²SCAN can give a metal moments that are too large, or that the real one lacks, and can choose the wrong order."], "caution": "Some of these results are doubtful; see the notes after them.", "structure": {"cell": {"a": 3.976, "c": 7.812}, "sites": [["Mn", "1a", 0, 0, 0], ["Pd", "1c", 0.5, 0.5, 0], ["Pd", "1d", 0.5, 0.5, 0.5], ["Pd", "4i", 0, 0.5, 0.2451], ["Sn", "1b", 0, 0, 0.5]], "relaxed_in": "r²SCAN", "starting_structure": "a calculated one from the Alexandria database"}, "values": {"anisotropy_constant_MJ_per_m3": -0.12, "anisotropy_energy_meV_per_magnetic_atom": -0.091, "easy_plane_at_right_angles_to": "c", "direction_is_clear_of_the_k_point_error": false, "spin_magnetisation_T": 0.45, "orbital_moments_μB": {"spins along c": {"Mn": 0.015, "Pd1": 0.01, "Pd2": -0.001, "Pd3": 0.007}, "spins along a": {"Mn": 0.016, "Pd1": 0.013, "Pd2": 0.004, "Pd3": 0.003}}}, "ground_state": {"method": "r²SCAN", "program": "dft", "energy_above_hull_meV_per_atom": 13, "magnetic_order": "ferromagnetic"}, "notes_on_the_results": {"notes": ["Spin–orbit coupling is added to the collinear state by second variation. In r²SCAN the spin moments within atomic spheres are Mn 4.18, Pd1 0.16, Pd2 0.05, Pd3 0.09 μB.", "The spins come out lying in the plane at right angles to c. Along c they cost 0.091 meV per magnetic atom more, so K = −0.118 MJ/m³, to within about 0.077 from the k-points and how they are summed. K is too near its error, so which direction is easier isn't settled.", "In meV per magnetic atom, the energy along a less that along c is made of +0.087 from spin–orbit coupling in second variation with smearing, −0.118 from removing the smearing and −0.060 from the dipolar fields between the atoms (without a sample's shape). Half the change in each element's spin–orbit energy is Mn +0.024, Pd +0.042, Sn +0.013. That splits what two elements cause together equally between them, and would add up to the first part if second order were exact. The shares leave out what removing the smearing adds, so they are at best a rough guide to which element causes the anisotropy.", "Orbital moments are means over a site's atoms, projected on orthogonalised (Löwdin) atomic orbitals, in second variation, and positive where parallel to the atom's spin.", "The anisotropy field 2|K|/M would be 0.67 T, but no field, magnetic hardness or energy product is given as a value, since K's sign isn't settled.", "The dipolar part is summed over the spin density of the run without spin–orbit coupling. It leaves out each atom's field on itself, taking an atom to be all the points that lie nearest to it.", "In its projected form, r²SCAN sees the spin density only along the direction that is being tested, so a tilt of the spins away from that direction has no exchange field.", "The finest k-mesh has 11,664 points. The directions' energies are summed on it by tetrahedra, which have no smearing but converge more slowly with the k-mesh. The density, the spin and orbital moments and the elements' shares have a Gaussian smearing of 0.1 eV. The PAW data and the cutoff, of 528 eV, are the defaults of the DFT code."]}, "run_times": {"this_property": ["r²SCAN single point (8 atoms, 432 k-points, spin-polarised): 20 s on 4 vCPUs (Intel Xeon).", "NumPy and SciPy, dipolar sum over the spin density: 3 s on 4 vCPUs (Intel Xeon).", "r²SCAN single point with force-theorem magnetic anisotropy, continued from the converged state, 2 runs (8 atoms, 432 k-points, spin-polarised): 2.8 min (3,456-point k-mesh for the non-self-consistent bands) and 6.2 min (11,664-point k-mesh for the non-self-consistent bands) on 4 vCPUs (Intel Xeon).", "Together these used 37 vCPU-minutes."]}}